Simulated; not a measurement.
{"formula": "KAg2AlF6", "space_group": "R-3", "property": "band gap", "method": {"name": "HSE06, without phonons or spin–orbit coupling, but for the values that name the coupling", "program": "dft"}, "notes": ["The change that spin–orbit coupling makes to the gap is from HSE06 made self-consistent with it.", "Coordinates of k are in the reciprocal axes of the conventional cell."], "structure": {"cell": {"a": 5.965, "c": 13.937}, "sites": [["K", "3a", 0, 0, 0], ["Ag", "6c", 0, 0, 0.2626], ["Al", "3b", 0, 0, 0.5], ["F", "18f", 0.0112, 0.2535, 0.5753]], "relaxed_in": "r²SCAN", "starting_structure": "a calculated one from the Alexandria database"}, "values": {"band_gap_eV": 4.57, "gap_type": "direct", "valence_top_at": "Γ", "conduction_bottom_at": "Γ", "least_direct_gap_eV": 4.57, "band_gap_with_spin_orbit_eV": 4.41, "least_direct_gap_with_spin_orbit_eV": 4.41}, "ground_state": {"method": "r²SCAN", "program": "dft", "energy_above_hull_meV_per_atom": 25, "band_gap_eV": 3.02, "magnetic_order": "none"}, "notes_on_the_results": {"notes": ["The valence bands are as high at a point near k = (0.1, 0.19, 0.05), to within 0.01 eV."], "on_the_method": {"known_error": "In our tests on ten ionic halides to which it gave 4 to 6 eV, HSE06 was 1.1 to 2.6 eV narrower than the measured band gap."}}, "run_times": {"this_property": ["HSE06 single point with band energies (10 atoms, 50 k-points, bands at 3 k-points): 26 s on 16 vCPUs (Intel Xeon).", "r²SCAN+SOC single point with band energies (10 atoms, 50 k-points, with a search for the band edges over many further k-points): 14 s on 16 vCPUs (Intel Xeon).", "HSE06+SOC single point with band energies (10 atoms, 50 k-points, bands at 1 k-point): 72 s on 16 vCPUs (Intel Xeon).", "Together these used 30 vCPU-minutes."]}}